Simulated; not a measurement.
{"formula": "FrReF8", "space_group": "P4/nmm", "property": "refractive index and optical absorption", "method": {"name": "r²SCAN with spin–orbit coupling, by independent particles, with the shift that would give HSE06's gap without the coupling, and without excitons, local fields or phonons", "program": "dft", "known_error": "In our tests it missed 15 measured gaps of compounds of Tl, Pb or Bi by 0.4 eV on average, mostly too low, and eight refractive indices were 4% too high."}, "notes": ["Each transition is smeared by 0.1 eV, which limits how well an onset is placed.", "The onsets share the error of HSE06's gap. We have no test on such crystals, and in our tests on other compounds of early transition metals HSE06 was usually wider than the measured gap, mostly an edge of absorption, by 0.4 to 1.0 eV.", "The remaining notes are on the crystal's structure and ground state.", "Nearly all the compounds of Fr from which the hull is built are copies of like elements' compounds, so a missing competing phase is likelier than usual.", "The gap of a halide in r²SCAN is typically 25 to 35% too narrow, by our tests."], "structure": {"origin_choice": 2, "cell": {"a": 8.033, "c": 5.139}, "sites": [["Fr", "2a", 0.75, 0.25, 0], ["Re", "2c", 0.25, 0.25, 0.3846], ["F", "8i", 0.25, 0.0508, 0.5811], ["F", "8j", 0.1096, 0.1096, 0.1821]], "relaxed_in": "r²SCAN", "starting_structure": "a guess, made by putting other elements into another crystal's structure, with its cell estimated from like compounds, by learned potentials and a fit to DFT's volumes"}, "values": {"refractive_index_at_long_wavelengths": 1.66, "electronic_permittivity": 2.76, "refractive_index_at_589_nm": 1.69, "refractive_index_at_589_nm_by_polarisation": {"across c": 1.7, "along c": 1.67}, "birefringence_at_long_wavelengths": 0.034, "birefringence_at_589_nm": 0.033, "abbe_number": 31, "onset_of_direct_absorption_at_1_per_μm_eV": 4.07, "onset_above_band_gap_eV": 0.41, "onset_of_direct_absorption_at_10_per_μm_eV": 4.8, "direct_absorption_at_589_nm_per_μm": 0, "efficiency_of_an_ideal_solar_cell_0.5_μm_thick_by_direct_absorption_percent": 0.1}, "ground_state": {"method": "r²SCAN", "program": "dft", "energy_above_hull_meV_per_atom": 0, "magnetic_order": "none"}, "notes_on_the_results": {"notes": ["Every transition is moved up by 1.43 eV, which without the coupling would make the least direct gap 3.71 eV, as in HSE06. The coupling narrows r²SCAN's least direct gap by 0.02 eV, to 2.26 eV, which the shift makes 3.69 eV. It narrows r²SCAN's band gap by 0.03 eV, and the same change turns the 3.69 eV in HSE06 into 3.66 eV.", "Direct absorption that is under 1 per μm, but can still matter in a thick piece, begins at the least direct gap of 3.69 eV.", "The polarisations' onsets lie close together: their spread, from where one reaches 1 per μm to where all do, is 0.03 eV.", "Up to 11 eV, the mean ε₂, smoothed by 0.1 eV, has 7 peaks, of which the lowest in energy and the most prominent are 1.0 at 4.9 eV, 4.4 at 5.9 eV, 3.4 at 8.3 eV and 3.3 at 9.8 eV.", "Without the coupling, by the same functional and shift, absorption would reach 1 per μm at 4.43 eV, which is 0.74 eV above its band gap of 3.69 eV; the spread between polarisations would be 0.39 eV; the index at 589 nm would be 1.69; the Abbe number would be 32.5; a film's efficiency would be 0.0%.", "HSE06's own gap with the coupling is 3.31 eV, where this spectrum takes 3.66."]}, "run_times": {"this_property": ["r²SCAN single point (20 atoms, 24 k-points): 22 s on 4 vCPUs (Intel Xeon).", "HSE06 single point with band energies (20 atoms, 45 k-points, bands at 7 k-points): 30 s on 32 vCPUs (Intel Xeon).", "r²SCAN+SOC single point with band energies (20 atoms, 24 k-points, with a search for the band edges over many further k-points): 6.1 min on 16 vCPUs (Intel Xeon).", "r²SCAN+SOC single point with independent-particle optics (20 atoms, 54 k-points, 3,456-point k-mesh for the optics, 156 empty bands): 25 min on 32 vCPUs (AMD EPYC).", "r²SCAN single point with independent-particle optics (20 atoms, 54 k-points, 3,456-point k-mesh for the optics, 78 empty bands): 2.6 min on 16 vCPUs (AMD EPYC).", "r²SCAN single point with independent-particle optics (20 atoms, 48 k-points, 78 empty bands, k·p interpolation between the k-points): 16 min on 4 vCPUs (Intel Xeon).", "Together these used 17 vCPU-hours."]}}